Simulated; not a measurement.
{"material": "anatase TiO₂ with 1 Y for Ti and 1 interstitial H in 8 formula units, in the lowest arrangement found, stress-free", "wanted": "its permittivity, soft modes and gap, as a capacitor's dielectric", "series": ["anatase TiO₂ with 1 M for Ti and 1 interstitial H in 8 formula units, in the lowest arrangement found, stress-free: M changes", "anatase TiO₂ with n times 1 Y for Ti and 1 interstitial H, in the lowest arrangement found, stress-free: the share changes", "anatase TiO₂ with 1 Y for Ti in 8 formula units, made neutral, in the lowest arrangement found, stress-free: what makes it neutral changes"], "method": "Plane-wave PAW DFT in VASP 6.6.1 (a patched build, r10), at 0 K and without spin, in a neutral periodic cell, Ti₇YHO₁₆. It has a cutoff of 600 eV, mostly the GW potentials, a correction for Pulay stress, and 8 k-points, moved a quarter of a step off Γ. The learned potential PET-MAD relaxed all 6 distinct arrangements of the added and missing atoms. It then searched for distortions from 190 shaken starts, and PBEsol relaxed its lowest 4 minima and went on from the lowest. The arrangements had two searches, of which the second and longer favoured symmetric ones, and replaced the first only if PBEsol put it 3 meV per formula unit lower. Each functional relaxed the atoms and the lattice itself, and went on downhill wherever a vibration at Γ was unstable, alone or with a strain, whose stiffness was taken from the learned potential. So only distortions with this cell's period were tried. Force constants are by central differences: along all 72 directions in PBEsol, and along the soft and polar ones (18 in r²SCAN+rVV10 and 23 in the LDA) in the others, with PBEsol's between the rest. Optical permittivities and Born charges are by perturbation theory, which VASP doesn't have for meta-GGAs. So each permittivity that is labelled r²SCAN+rVV10 has that functional's structure and forces, but PBEsol's optical part and Born charges on that structure. For fields of 1 MV/cm, the atoms are relaxed at fixed strain under the field's forces on their zero-field Born charges, with the symmetry that the field leaves. Gaps are on a finer mesh through Γ. A hybrid's is for the r²SCAN+rVV10 structure, as PBEsol's gap there plus the hybrid's change from it on a coarse mesh. The dielectric-dependent hybrid is PBE0 with its share of exact exchange set to 1 over PBEsol's mean optical permittivity there.", "definitions": "Permittivities are relative and at fixed strain, for one domain with classical ions at 0 K, and have no part from moving walls, hopping defects or carriers. a, b and c are the conventional axes of the ideal anatase structure, as this cell deforms them. Where it shears them, values along a, b and c are along the three perpendicular directions that lie nearest to them. A mean is a third of the trace. A numerical range is for every force constant being 0.1 eV/Å² stiffer or softer, and a permittivity is given as over a value where a direction that carries a dipole is too flat to resolve. The permittivity between two fields is the change in electric displacement over the change in field, each applied to the relaxed cell. An axis's soft mode is the lowest transverse vibration that gives at least a tenth of the ions' permittivity along it, or else the one that gives most. Where several give about a tenth, a slight change in the forces can change which that is. A negative frequency is an imaginary one. A polar distortion is one that allows a polarisation which the ions on their ideal sites wouldn't, and may be only a dopant's off-centring. Shifts are from the nearest ideal sites, less the anions' mean shift. Their polarisation has no part from the electrons, and includes that of the atoms that move around a dopant or vacancy, which isn't ferroelectricity. Space groups hold within 0.012 Å, and coordinations are Hoppe's effective ones. A cell's framework is the bonds of the cations on Ti's sites, up to 1.3 times each one's mean length. The cell counts as its phase while it keeps most of the ideal framework's bonds, gains few others, and keeps roughly its shape, so it may be tilted, distorted, or rebuilt around a dopant.", "known_errors": ["Against measurements, where the first method is judged by marks that were set beforehand. In these checks alone, a cell with any polar distortion counts as having a 1/ε of 0, since none of the measured crystals is ferroelectric.", "1/ε of rutile, anatase, SnO₂ and GeO₂ at room temperature, in r²SCAN+rVV10, PBEsol and the LDA: 7 values are off by a mean 27%, 31% and 21%, or with signs −23%, −31% and −19% (mark 20%). That misses.", "1/ε of rutile, titanates and BaZrO₃ under 50 K, in r²SCAN+rVV10, PBEsol and the LDA: 6 values are off by a mean 32%, 49% and 31%, or with signs −27%, −49% and −2.7% (mark 20%). That misses.", "1/ε between undoped oxides or their axes, in r²SCAN+rVV10, PBEsol and the LDA: 20 changes are off by 23%, 24% and 26% of their mean size (mark 50%); the sign is right in 20, 20 and 20 of 20 (mark 80%). That passes. Scored again afterwards, with each polar cell's own permittivity: 20 changes are off by 24%, 26% and 26% of their mean size; the sign is right in 20, 19 and 20 of 20.", "1/ε with doping or alloying, in rutile, perovskites and MgO, where Al in rutile has only a sign, in r²SCAN+rVV10, PBEsol and the LDA: 7 changes are off by 132%, 122% and 136% of their mean size (mark 50%); the sign is right in 8, 5 and 7 of 10 (mark 80%). That misses. Scored again afterwards, with each polar cell's own permittivity: 7 changes are off by 62%, 72% and 63% of their mean size; the sign is right in 8, 6 and 7 of 10.", "SrTiO₃'s permittivity between ±1 MV/cm at room temperature, from a fit that is probably extrapolated, and which of two directions in rutile a field lowers more, in r²SCAN+rVV10, PBEsol and the LDA: 1 value is off by 39%, 54% and 17%, or with signs 39%, 54% and 17% (mark 30%); the sign is right in 1, 1 and 1 of 1 (mark 100%). That misses.", "Undoped oxides' soft modes at room temperature, in r²SCAN+rVV10, PBEsol and the LDA: 11 values are off by a mean 17%, 27% and 15%, or with signs −14%, −27% and −9% (mark 15%). That misses.", "Undoped oxides' lattice constants at room temperature, in r²SCAN+rVV10, PBEsol and the LDA: 12 values are off by a mean 0.2%, 0.3% and 1.2%, or with signs −0.2%, −0.3% and −1.2% (mark 0.5%). That passes.", "Undoped oxides' optical permittivity, which for the first method is PBEsol's on its structure, in r²SCAN+rVV10, PBEsol and the LDA: 7 values are off by a mean 15%, 16% and 15%, or with signs 15%, 16% and 15% (mark 10%). That misses.", "Undoped oxides' gaps, mostly optical ones, in HSE06, the dielectric-dependent hybrid, r²SCAN+rVV10, PBEsol and the LDA: 18 values are off by a mean 8%, 6%, 29%, 42% and 40%, or with signs −2.6%, 3.0%, −29%, −42% and −40% (mark 10%); 11 changes are off by 38%, 20%, 38%, 48% and 43% of their mean size (mark 50%); the sign is right in 10, 11, 10, 9 and 10 of 11 (mark 80%). That passes.", "A ferroelectric cell's permittivity is that of one frozen domain. So a dopant or strain that makes it more polar can lower it here, and yet raise it at room temperature, by bringing the Curie point nearer. No such permittivity has a check against measurements.", "A finer k-mesh moved a soft mode's force constant by up to 0.1 eV/Å² in rutile, anatase and SrTiO₃, which is about 3% of a permittivity of 100, and 30% of one of 1,000. Equivalent axes can differ by as much. Four cases were repeated whole on finer meshes, which moved their gaps by under 1%.", "In the first 63 repeats in Quantum ESPRESSO, with other potentials, PBEsol's 1/ε differed by a median 3%. Soft crystals differed more: KTaO₃'s permittivity was about 330 here and 2,500 there, and BaO's 109 and 75.", "A doped cell is one arrangement, and not an average over them. So the arrangement, and the cell's shape, can decide the sign of a change, and of a trend with the share.", "The learned potential slightly favours polar forms. Of the first 135 cells that were searched again from another seed, two ended lower, by 1 and 4 meV per formula unit. "], "doubts": ["Some of these results are doubtful; see the notes after them."], "static_permittivity_along_a_b_c": {"r²SCAN+rVV10": [41.0, 103, 24.2], "PBEsol": [44.7, 109, 25.6], "LDA": [34.0, 44.0, 23.4]}, "mean_static_permittivity": {"r²SCAN+rVV10": 56.2, "PBEsol": 59.6, "LDA": 33.8}, "principal_static_permittivities": {"r²SCAN+rVV10": [23.8, 41.1, 104], "PBEsol": [24.9, 44.7, 109], "LDA": [23.0, 34.2, 44.1]}, "optical_permittivity_along_a_b_c": {"PBEsol on the r²SCAN+rVV10 structure": [5.91, 6.22, 5.63], "PBEsol": [5.91, 6.22, 5.63], "LDA": [5.94, 6.31, 5.67]}, "along b (the most polarisable axis in PBEsol)": {"static_permittivity's_numerical_range": {"r²SCAN+rVV10": [92.9, 119], "PBEsol": [97.5, 126], "LDA": [43.2, 44.8]}, "permittivity_between_fields_of_±1_MV_per_cm": {"r²SCAN+rVV10": 72.0, "PBEsol": 75.6, "LDA": 43.5}, "polarisation_gained_in_each_field_uC_per_cm2": {"r²SCAN+rVV10": [6.99, 5.58], "PBEsol": [7.59, 5.62], "LDA": [3.81, 3.72]}, "energy_stored_in_each_field_J_per_cm3": {"r²SCAN+rVV10": [2.85, 2.41], "PBEsol": [3.04, 2.44], "LDA": [1.89, 1.83]}}, "soft_mode_along_a_b_c_per_cm": {"r²SCAN+rVV10": [265, 50, 274], "PBEsol": [257, 51, 268], "LDA": [270, 127, 354]}, "its_share_of_the_ions'_permittivity": {"r²SCAN+rVV10": [0.17, 0.4, 0.15], "PBEsol": [0.22, 0.4, 0.1], "LDA": [0.26, 0.22, 0.17]}, "the_cell's_lowest_and_highest_optical_vibration_per_cm": {"PBEsol": [51, 3393]}, "gap_eV": {"r²SCAN+rVV10": 2.63, "PBEsol": 2.23, "LDA": 2.3, "HSE06": 3.8, "dielectric-dependent hybrid": 3.78}, "dielectric-dependent_hybrid's_share_of_exact_exchange": 0.169, "space_group": {"r²SCAN+rVV10": "P1, with a polar distortion", "PBEsol": "P1, with a polar distortion", "LDA": "P1, with a polar distortion"}, "a_b_c_A": {"r²SCAN+rVV10": [3.77, 3.806, 10.08], "PBEsol": [3.766, 3.8, 10.081], "LDA": [3.727, 3.745, 10.043]}, "angles_deg": {"r²SCAN+rVV10": [90.3, 89.3, 90.0], "PBEsol": [90.4, 89.3, 90.0], "LDA": [90.3, 88.9, 89.9]}, "volume_per_formula_unit_A3": {"r²SCAN+rVV10": 36.15, "PBEsol": 36.06, "LDA": 35.04}, "mean_polar_shift_of_Ti_along_a_b_c_A": {"r²SCAN+rVV10": [0.012, -0.042, 0.04], "PBEsol": [0.012, -0.042, 0.039], "LDA": [0.019, -0.035, 0.044]}, "polarisation_of_the_ions'_shifts_by_formal_charges_uC_per_cm2": {"r²SCAN+rVV10": 5.8, "PBEsol": 5.7, "LDA": 5.7}, "saddles_that_it_left": {"PBEsol": ["Cm, with a vibration that is unstable only if the strain follows, for a gain of 0.24 meV per formula unit"]}, "what_explains_them_in_r²SCAN+rVV10": {"by_element": {"Ti": {"mean_bond_A": 1.94, "shortest_bond_A": 1.843, "coordination": 5.7, "largest_shift_A": 0.27, "mean_PBEsol_born_charge_along_a_b_c_e": [6.01, 6.26, 5.44]}, "Y": {"mean_bond_A": 2.216, "shortest_bond_A": 2.126, "coordination": 5.8, "largest_shift_A": 0.06, "mean_PBEsol_born_charge_along_a_b_c_e": [3.71, 4.24, 4.24]}, "O": {"largest_shift_A": 0.79, "mean_PBEsol_born_charge_along_a_b_c_e": [-2.88, -3.06, -2.67]}, "H": {"mean_bond_A": 0.972, "shortest_bond_A": 0.972, "coordination": 1.0, "largest_shift_A": 0.71, "mean_PBEsol_born_charge_along_a_b_c_e": [0.34, 0.79, 0.39]}}, "framework's_bonds": {"ideal": 48, "lost": 1, "new": 0}, "valence_edge": {"over_the_mean_potential_at_the_oxygen_cores_eV": 122.35, "elements'_shares": {"O": 0.96}}, "conduction_edge": {"over_the_mean_potential_at_the_oxygen_cores_eV": 124.98, "elements'_shares": {"Ti": 0.97}}}, "changes": {"from": "anatase TiO₂, stress-free", "1000 over the mean static permittivity": {"r²SCAN+rVV10": -3.2, "PBEsol": -2.5, "LDA": 7.2, "methods_agree_on_the_sign": "no"}, "the permittivity between fields of ±1 MV/cm along the most polarisable axis": {"r²SCAN+rVV10": 14.7, "PBEsol": 13.0, "LDA": -9.6, "methods_agree_on_the_sign": "no"}, "the gap, in eV": {"r²SCAN+rVV10": 0.08, "PBEsol": 0.09, "LDA": 0.19, "HSE06": 0.11, "dielectric-dependent hybrid": 0.28, "methods_agree_on_the_sign": "yes"}}, "r²SCAN+rVV10_structure": {"cell_A": [[3.771, 3.807, 0.013], [3.768, -3.804, 0.03], [-0.058, 0.022, -10.08]], "fractional_positions": {"Ti": "0.0054 0.5052 0.4987; 0.4972 0.0030 0.4990; 0.2336 0.2563 0.2612; 0.2462 0.7644 0.7362; 0.7511 0.2598 0.7338; 0.7404 0.7632 0.2649; 0.4910 0.5020 0.9726", "Y": "0.9877 0.0017 0.9985", "O": "0.0381 0.5307 0.2974; 0.0035 0.5084 0.6917; 0.0074 0.0181 0.7679; 0.4665 0.9599 0.2972; 0.2727 0.2889 0.0687; 0.2341 0.2376 0.4571; 0.4977 0.0151 0.6915; 0.9633 0.0312 0.2232; 0.2663 0.7401 0.5384; 0.2353 0.7226 0.9270; 0.5171 0.5272 0.7763; 0.7397 0.2668 0.5328; 0.7004 0.7161 0.0673; 0.7662 0.7702 0.4571; 0.7100 0.2464 0.9257; 0.5661 0.4314 0.2666", "H": "0.6932 0.3040 0.2573"}}, "notes_on_the_results": {"doubts": ["The functionals differ more than twofold on the static permittivity along b (the most polarisable axis in PBEsol).", "In r²SCAN+rVV10, PBEsol and the LDA the cell is polar, so its permittivity may be a frozen ferroelectric's, and far from that at room temperature."]}, "run_times": ["a search with the learned potential PET-MAD (25 atoms): 108 s on 16 vCPUs (Intel Xeon).", "a search with the learned potential PET-MAD (25 atoms): 204 s on 32 vCPUs (AMD EPYC).", "PBEsol relaxation in VASP, 6 runs (25 atoms): 221 to 519 s each on 16 vCPUs (AMD EPYC, Intel Xeon).", "PBEsol forces on displaced atoms in VASP, 10 runs (25 atoms): 780 to 1,518 s each on 16 vCPUs (AMD EPYC, Intel Xeon).", "r²SCAN+rVV10 relaxation in VASP (25 atoms): 588 s on 16 vCPUs (AMD EPYC).", "PBEsol permittivity and Born charges by perturbation theory in VASP, 2 runs (25 atoms): 576 to 728 s each on 16 vCPUs (AMD EPYC).", "r²SCAN+rVV10 forces on displaced atoms in VASP, 6 runs (25 atoms): 597 to 1,048 s each on 16 vCPUs (AMD EPYC, Intel Xeon).", "r²SCAN+rVV10 relaxation under constant forces in VASP, 4 runs (25 atoms): 524 to 1,286 s each on 16 vCPUs (AMD EPYC, Intel Xeon).", "r²SCAN+rVV10 levels on a fine mesh in VASP (25 atoms): 646 s on 16 vCPUs (AMD EPYC).", "PBEsol relaxation under constant forces in VASP, 2 runs (25 atoms): 278 to 311 s each on 16 vCPUs (AMD EPYC).", "PBEsol levels on a fine mesh in VASP, 2 runs (25 atoms): 192 to 379 s each on 16 vCPUs (AMD EPYC, Intel Xeon).", "LDA relaxation in VASP (25 atoms): 418 s on 16 vCPUs (AMD EPYC).", "LDA forces on displaced atoms in VASP, 6 runs (25 atoms): 136 to 691 s each on 16 vCPUs (AMD EPYC, Intel Xeon).", "LDA permittivity and Born charges by perturbation theory in VASP (25 atoms): 733 s on 16 vCPUs (AMD EPYC).", "LDA relaxation under constant forces in VASP, 2 runs (25 atoms): 180 to 261 s each on 16 vCPUs (AMD EPYC).", "LDA levels on a fine mesh in VASP (25 atoms): 217 s on 16 vCPUs (Intel Xeon).", "HSE06 single point in VASP (25 atoms): 762 s on 32 vCPUs (AMD EPYC).", "dielectric-dependent hybrid single point in VASP (25 atoms): 396 s on 32 vCPUs (Intel Xeon)."]}